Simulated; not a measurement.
{"formula": "Mo3Rh2N", "space_group": "P4_132", "property": "optical response and colour of a metal", "method": {"name": "r²SCAN", "program": "dft", "known_error": "In our tests on 21 metals, its reflectance near 633 nm missed the measured one by 4 percentage points in the median, but by 19 to 28 in copper, TiN and AuAl₂, and in an earlier test by 38 in VN."}, "notes": ["The spectrum is that of independent particles, without local fields or spin–orbit coupling. The free electrons' damping isn't calculated, but taken as 0.1 eV. The transitions between bands are smeared by 0.1 eV, and their lifetimes, which would smooth peaks and dips, are left out.", "A reflectance is a flat surface's at normal incidence, and the colour is that of its mirror reflection in daylight. They and ε are means over polarisations. The film is free-standing and has that mean ε, and the sunlight is AM1.5G. The sphere is far smaller than the wavelength, and a value for a range is a mean over photon energy.", "The lowest plasmon is taken as the first energy at which ε₁ rises through zero with an ε₂ under 2, or under 5 if that zero is sharp. The strongest peak of energy loss can lie far higher. Over 8 eV ε₁ often grazes zero, so the plasmon can be many eV wide, and another zero could have counted. Its energy hasn't been tested against measurement."], "structure": {"cell": {"a": 6.785}, "sites": [["Mo", "12d", 0.125, 0.202, 0.452], ["Rh", "8c", 0.0601, 0.0601, 0.0601], ["N", "4a", 0.375, 0.375, 0.375]], "relaxed_in": "r²SCAN", "starting_structure": "a calculated one from the Alexandria database"}, "values": {"unscreened_plasma_energy_of_free_electrons_eV": 2.13, "lowest_plasmon_eV": 11.53, "interband_onset_eV": null, "reflectance_percent": {"450 nm": 66, "550 nm": 67, "633 nm": 68, "650 nm": 68}, "permittivity_at_633_nm": {"ε1": -4.9, "ε2": 48}, "interband_ε2": {"0.5 eV": 116, "0.75 eV": 90, "1 eV": 67, "1.25 eV": 51, "1.5 eV": 55, "2 eV": 47, "3 eV": 25, "5 eV": 11}, "plasmonic_quality_−ε1/ε2_at_633_nm": 0.1, "colour_CIELAB": {"L*": 86, "a*": 0, "b*": 1, "C*": 2}, "sunlight_absorbed_by_an_opaque_piece_percent": 32, "daylight_through_a_10_nm_film_percent": 9, "absorption_of_a_small_sphere_in_water_um2_per_um3": {"400 to 700 nm": 7.7, "700 to 1350 nm": 2.6}, "mean_interband_ε2_from_800_to_2500_nm": 70}, "ground_state": {"method": "r²SCAN", "program": "dft", "energy_above_hull_meV_per_atom": 25, "magnetic_order": "none"}, "notes_on_the_results": {"notes": ["The mean ε₁ first rises through zero at 0.61 eV, but with an ε₂ of 95 that is too damped to count as a plasmon. The lowest zero that is sharp, or has little loss, is the plasmon at 11.53 eV.", "The mean ε₂ of the transitions between bands is already over 1 at 0.3 eV, the lowest energy that is looked at, so no onset is given. A clear window, in which it stays under 1 just above the plasmon, is looked for only where the plasmon lies under 5 eV.", "The absorption of a small sphere of it in water has no strong, clear peak between 0.5 and 5 eV, but rises to 47 μm² per μm³ by 5 eV. The sphere's plasmon needs ε₁ near −3.5 and a small ε₂."]}, "run_times": {"this_property": ["r²SCAN single point with independent-particle optics (24 atoms, 256 k-points, 362 bands, k·p interpolation between the k-points): 4.6 min on 4 vCPUs (Intel Xeon)."]}}